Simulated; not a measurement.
{"formula": "Na3NpGe2Te6", "space_group": "C2/m", "property": "Mössbauer parameters", "of": {"nucleus": "237Np"}, "method": {"name": "r²SCAN+rVV10", "program": "dft", "known_error": "In our tests its isomer shifts missed 6 measured ones by 6 mm/s on average, of a range of 92."}, "notes": ["The parameters are for atoms at rest. They are calculated with harder PAW data than usual. Velocities are for the γ ray of 59.54 keV. The coupling is eQVzz, for the ground level's tabulated quadrupole moment Q of +3886 mb (Stone, IAEA, INDC(NDS)-0833, 2021).", "The isomer shift is against NpAl₂, from the density at the nucleus by a straight line that is fitted to the measured shifts of 6 sites. So few sites, of which only one is in a metal, make the known error itself unsure. The one of Np(VI) was missed by 16 mm/s when it was left out of the fit. We haven't compared this nucleus's calculated couplings with measured ones.", "Spin–orbit coupling is left out, which can move the gradients at and beside Np and Te. In our tests it moved some heavy elements' by next to nothing, and Bi's in Bi₂Se₃ by over half.", "The gradients are those of the magnetic state, whose order, uneven filling of the orbitals or slight distortion can give a site a gradient or an asymmetry that the structure's symmetry forbids.", "The remaining notes are on the crystal's structure and ground state.", "A partly filled 5f shell has several states in r²SCAN, and a calculation can end in one that is up to 0.1 eV per atom above the lowest, with another gap and another ranking of the magnetic orders. In our tests, r²SCAN's volumes for metals with moments on uranium, plutonium or americium ran from 6% too small to 15% too large.", "The ground state's moments on neptunium are the spins alone, without the orbital moments that spin–orbit coupling brings. The real moments on neptunium, and their order, may be quite different, and in many such metals they vanish.", "r²SCAN+rVV10 can give a metal moments that are too large, or that the real one lacks, and can choose the wrong order."], "caution": "The crystal's structure or ground state is in some doubt; see the notes after the results.", "values": {"sites": {"Np": {"isomer_shift_mm_per_s": 1, "quadrupole_coupling_mm_per_s": null}}}, "structure": {"cell": {"a": 7.485, "b": 12.942, "c": 7.758, "beta": 108.73}, "sites": [["Na", "2a", 0, 0, 0], ["Na", "4g", 0, 0.3335, 0], ["Np", "2d", 0, 0.5, 0.5], ["Ge", "4h", 0, 0.1667, 0.5], ["Te", "4i", 0.2354, 0, 0.7248], ["Te", "8j", 0.2447, 0.3301, 0.7246]], "relaxed_in": "r²SCAN+rVV10", "starting_structure": "a calculated one from the Alexandria database"}, "ground_state": {"method": "r²SCAN+rVV10", "program": "dft", "energy_above_hull_meV_per_atom": 89, "magnetic_order": "ferromagnetic", "kind_of_order_is_decided_in_this_method": false}, "notes_on_the_results": {"notes": ["At Np the calculation gives a quadrupole coupling eQVzz of +12.32 mm/s, from Vzz = +6.30 at 56° to its shortest bond (to Te) and η = 0.01, with Vzz in 10²¹ V/m².", "No quadrupole coupling is given as a value, since the f shell may be partly filled, and this calculation can't be relied on for which of its orbitals are filled.", "No hyperfine field is given, since at Np it usually comes mostly from the 5f electrons' orbital moment, which needs spin–orbit coupling.", "The remaining notes are on the crystal's structure and ground state.", "The magnetic order is undecided, since the orders that were compared may have ended in different structures or states.", "The ground state's Fermi level lies about 0.3 eV below a gap of about 0.4 eV, with 1 hole between them for every 12 atoms. DFT can miss strong correlation in the 5f bands of neptunium, so the real states at the Fermi level may be quite different."]}, "run_times": {"this_property": ["r²SCAN+rVV10 single point with electric field gradients, 2 runs (12 atoms, spin-polarised, 800 eV cutoff): 4.7 min (256 k-points) and 8.1 min (525 k-points) on 16 vCPUs (Intel Xeon)."]}}